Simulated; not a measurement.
{"series": "the band offsets of SiO₂ on Si(110) and of stacks of the same bonding, by the channel's share of Ge", "what_changes": "the channel's share of Ge", "about": "These values are gathered from the members' own records, and the series may have further members that aren't given here. A pair of members is compared in the methods that have both. The methods disagree on it if two put it in opposite orders, each by more than any stated margin, and it's otherwise too close to tell if one is within that margin. Signs are counted likewise. A percentage is null where the mean size is within the margin. Agreement between methods doesn't show that they're right.", "quantities": [{"quantity": "the barrier for holes at interface 1, in eV", "methods_and_checks": ["Plane-wave PAW DFT, with waves that fade out about a cutoff of 510 eV and end at 561, the one k-point (¼, ¼, ¼) and 0.01 eV of Gaussian smearing. The meta-GGA r²SCAN and the screened hybrid HSE06 each relaxed all the atoms, at a fixed lattice. A layer's band edges are calculated apart, in the same functional on a k-mesh, and lined up by the potential at its inner atoms. They are the bulk material's, and lack a thin layer's confinement, though a monolayer's are those of the lone sheet. A crystal's have r²SCAN's shift from spin–orbit coupling, which nothing else has, and a glass's lie in the tails of its bands. Against 36 measured valence offsets at insulators, HSE06 was 0.73 eV off on average (36% of their size), mostly too low. That missed our marks, but beat predicting no change between like cases. Against 21 measured barriers for electrons, counted from either edge of the channel, HSE06 was 0.62 eV off on average (19% of their size). That missed our marks, but beat predicting no change between like cases. Laboratories differ by over 1 eV on several of these pairs, and many samples have an interlayer that these stacks lack."], "members": [{"member": "0% (from Si into amorphous SiO₂)", "note": "This stack's HSE06 barrier for holes from Si into amorphous SiO₂, as a mean over its interfaces, is 0.91 eV (20%) under the median of 4 laboratories' measurements.", "HSE06": 3.53, "HISS": 4.01, "TASK": 3.29, "r²SCAN": 2.95}, {"member": "25% (from Si₀.₇₅Ge₀.₂₅ into amorphous SiO₂)", "HSE06": 3.81, "HISS": 4.31, "TASK": 3.56, "r²SCAN": 3.2}], "agreement": {"margin": 0.05, "HISS against HSE06": {"on_each_member's_sign": {"agree": 2, "disagree": 0}, "on_each_pair's_order": {"agree": 1, "disagree": 0}, "mean_difference": 0.49, "mean_absolute_difference_as_percent_of_the_mean_size": 13.4, "mean_absolute_difference_in_changes_between_members_as_percent_of_their_mean_size": 7.1}, "TASK against HSE06": {"on_each_member's_sign": {"agree": 2, "disagree": 0}, "on_each_pair's_order": {"agree": 1, "disagree": 0}, "mean_difference": -0.245, "mean_absolute_difference_as_percent_of_the_mean_size": 6.7, "mean_absolute_difference_in_changes_between_members_as_percent_of_their_mean_size": 3.6}, "r²SCAN against HSE06": {"on_each_member's_sign": {"agree": 2, "disagree": 0}, "on_each_pair's_order": {"agree": 1, "disagree": 0}, "mean_difference": -0.595, "mean_absolute_difference_as_percent_of_the_mean_size": 16.2, "mean_absolute_difference_in_changes_between_members_as_percent_of_their_mean_size": 10.7}}}, {"quantity": "the barrier for electrons at interface 1, in eV", "methods_and_checks": ["Plane-wave PAW DFT, with waves that fade out about a cutoff of 510 eV and end at 561, the one k-point (¼, ¼, ¼) and 0.01 eV of Gaussian smearing. The meta-GGA r²SCAN and the screened hybrid HSE06 each relaxed all the atoms, at a fixed lattice. A layer's band edges are calculated apart, in the same functional on a k-mesh, and lined up by the potential at its inner atoms. They are the bulk material's, and lack a thin layer's confinement, though a monolayer's are those of the lone sheet. A crystal's have r²SCAN's shift from spin–orbit coupling, which nothing else has, and a glass's lie in the tails of its bands. Against 36 measured valence offsets at insulators, HSE06 was 0.73 eV off on average (36% of their size), mostly too low. That missed our marks, but beat predicting no change between like cases. Against 21 measured barriers for electrons, counted from either edge of the channel, HSE06 was 0.62 eV off on average (19% of their size). That missed our marks, but beat predicting no change between like cases. Laboratories differ by over 1 eV on several of these pairs, and many samples have an interlayer that these stacks lack."], "members": [{"member": "0% (from Si into amorphous SiO₂)", "note": "This stack's HSE06 barrier for electrons from the valence edge of Si into amorphous SiO₂, as a mean over its interfaces, is 0.33 eV (8%) under the median of 2 laboratories' measurements.", "HSE06": 2.81, "HISS": 3.12, "TASK": 4.2, "r²SCAN": 2.66}, {"member": "25% (from Si₀.₇₅Ge₀.₂₅ into amorphous SiO₂)", "HSE06": 2.77, "HISS": 3.07, "TASK": 4.12, "r²SCAN": 2.61}], "agreement": {"margin": 0.05, "HISS against HSE06": {"on_each_member's_sign": {"agree": 2, "disagree": 0}, "on_each_pair's_order": {"agree": 0, "disagree": 0, "too_close_to_tell": 1}, "mean_difference": 0.305, "mean_absolute_difference_as_percent_of_the_mean_size": 10.9, "mean_absolute_difference_in_changes_between_members_as_percent_of_their_mean_size": null}, "TASK against HSE06": {"on_each_member's_sign": {"agree": 2, "disagree": 0}, "on_each_pair's_order": {"agree": 0, "disagree": 0, "too_close_to_tell": 1}, "mean_difference": 1.37, "mean_absolute_difference_as_percent_of_the_mean_size": 49.1, "mean_absolute_difference_in_changes_between_members_as_percent_of_their_mean_size": null}, "r²SCAN against HSE06": {"on_each_member's_sign": {"agree": 2, "disagree": 0}, "on_each_pair's_order": {"agree": 0, "disagree": 0, "too_close_to_tell": 1}, "mean_difference": -0.155, "mean_absolute_difference_as_percent_of_the_mean_size": 5.6, "mean_absolute_difference_in_changes_between_members_as_percent_of_their_mean_size": null}}}, {"quantity": "the barrier for holes at interface 2, in eV", "methods_and_checks": ["Plane-wave PAW DFT, with waves that fade out about a cutoff of 510 eV and end at 561, the one k-point (¼, ¼, ¼) and 0.01 eV of Gaussian smearing. The meta-GGA r²SCAN and the screened hybrid HSE06 each relaxed all the atoms, at a fixed lattice. A layer's band edges are calculated apart, in the same functional on a k-mesh, and lined up by the potential at its inner atoms. They are the bulk material's, and lack a thin layer's confinement, though a monolayer's are those of the lone sheet. A crystal's have r²SCAN's shift from spin–orbit coupling, which nothing else has, and a glass's lie in the tails of its bands. Against 36 measured valence offsets at insulators, HSE06 was 0.73 eV off on average (36% of their size), mostly too low. That missed our marks, but beat predicting no change between like cases. Against 21 measured barriers for electrons, counted from either edge of the channel, HSE06 was 0.62 eV off on average (19% of their size). That missed our marks, but beat predicting no change between like cases. Laboratories differ by over 1 eV on several of these pairs, and many samples have an interlayer that these stacks lack."], "members": [{"member": "0% (from Si into amorphous SiO₂)", "note": "This stack's HSE06 barrier for holes from Si into amorphous SiO₂, as a mean over its interfaces, is 0.91 eV (20%) under the median of 4 laboratories' measurements.", "HSE06": 3.6, "HISS": 4.1, "TASK": 3.38, "r²SCAN": 3.02}, {"member": "25% (from Si₀.₇₅Ge₀.₂₅ into amorphous SiO₂)", "HSE06": 3.87, "HISS": 4.39, "TASK": 3.63, "r²SCAN": 3.27}], "agreement": {"margin": 0.05, "HISS against HSE06": {"on_each_member's_sign": {"agree": 2, "disagree": 0}, "on_each_pair's_order": {"agree": 1, "disagree": 0}, "mean_difference": 0.51, "mean_absolute_difference_as_percent_of_the_mean_size": 13.7, "mean_absolute_difference_in_changes_between_members_as_percent_of_their_mean_size": 7.4}, "TASK against HSE06": {"on_each_member's_sign": {"agree": 2, "disagree": 0}, "on_each_pair's_order": {"agree": 1, "disagree": 0}, "mean_difference": -0.23, "mean_absolute_difference_as_percent_of_the_mean_size": 6.2, "mean_absolute_difference_in_changes_between_members_as_percent_of_their_mean_size": 7.4}, "r²SCAN against HSE06": {"on_each_member's_sign": {"agree": 2, "disagree": 0}, "on_each_pair's_order": {"agree": 1, "disagree": 0}, "mean_difference": -0.59, "mean_absolute_difference_as_percent_of_the_mean_size": 15.8, "mean_absolute_difference_in_changes_between_members_as_percent_of_their_mean_size": 7.4}}}, {"quantity": "the barrier for electrons at interface 2, in eV", "methods_and_checks": ["Plane-wave PAW DFT, with waves that fade out about a cutoff of 510 eV and end at 561, the one k-point (¼, ¼, ¼) and 0.01 eV of Gaussian smearing. The meta-GGA r²SCAN and the screened hybrid HSE06 each relaxed all the atoms, at a fixed lattice. A layer's band edges are calculated apart, in the same functional on a k-mesh, and lined up by the potential at its inner atoms. They are the bulk material's, and lack a thin layer's confinement, though a monolayer's are those of the lone sheet. A crystal's have r²SCAN's shift from spin–orbit coupling, which nothing else has, and a glass's lie in the tails of its bands. Against 36 measured valence offsets at insulators, HSE06 was 0.73 eV off on average (36% of their size), mostly too low. That missed our marks, but beat predicting no change between like cases. Against 21 measured barriers for electrons, counted from either edge of the channel, HSE06 was 0.62 eV off on average (19% of their size). That missed our marks, but beat predicting no change between like cases. Laboratories differ by over 1 eV on several of these pairs, and many samples have an interlayer that these stacks lack."], "members": [{"member": "0% (from Si into amorphous SiO₂)", "note": "This stack's HSE06 barrier for electrons from the valence edge of Si into amorphous SiO₂, as a mean over its interfaces, is 0.33 eV (8%) under the median of 2 laboratories' measurements.", "HSE06": 2.75, "HISS": 3.04, "TASK": 4.11, "r²SCAN": 2.58}, {"member": "25% (from Si₀.₇₅Ge₀.₂₅ into amorphous SiO₂)", "HSE06": 2.71, "HISS": 3.0, "TASK": 4.05, "r²SCAN": 2.55}], "agreement": {"margin": 0.05, "HISS against HSE06": {"on_each_member's_sign": {"agree": 2, "disagree": 0}, "on_each_pair's_order": {"agree": 0, "disagree": 0, "too_close_to_tell": 1}, "mean_difference": 0.29, "mean_absolute_difference_as_percent_of_the_mean_size": 10.6, "mean_absolute_difference_in_changes_between_members_as_percent_of_their_mean_size": null}, "TASK against HSE06": {"on_each_member's_sign": {"agree": 2, "disagree": 0}, "on_each_pair's_order": {"agree": 0, "disagree": 0, "too_close_to_tell": 1}, "mean_difference": 1.35, "mean_absolute_difference_as_percent_of_the_mean_size": 49.5, "mean_absolute_difference_in_changes_between_members_as_percent_of_their_mean_size": null}, "r²SCAN against HSE06": {"on_each_member's_sign": {"agree": 2, "disagree": 0}, "on_each_pair's_order": {"agree": 0, "disagree": 0, "too_close_to_tell": 1}, "mean_difference": -0.165, "mean_absolute_difference_as_percent_of_the_mean_size": 6.0, "mean_absolute_difference_in_changes_between_members_as_percent_of_their_mean_size": null}}}]}